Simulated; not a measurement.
{"formula": "Ba3NbF10", "space_group": "Cmcm", "property": "refractive index and optical absorption", "method": {"name": "r²SCAN by independent particles, moved to HSE06's gap, without excitons, local fields, phonons or spin–orbit coupling", "program": "dft", "known_error": "We have no test on magnets, and in our tests on 54 other crystals with direct gaps over 1.2 eV, it missed the refractive index measured below the gap by 3% on average."}, "notes": ["In a magnet one shift for all transitions is crude, and those within an ion's own shell, which colour many such crystals, are missing.", "The onsets share the error of HSE06's gap. In our one test on a magnet of a 4d or 5d metal HSE06's gap was about 2 eV wider than the measured one, and in 44 magnetic insulators of 3d metals it missed by 0.7 eV on average.", "Coordinates of k are in the reciprocal axes of the conventional cell.", "The remaining notes are on the crystal's structure and ground state.", "r²SCAN can choose the wrong magnetic order, or give one to a crystal that really has none."], "caution": "The crystal's structure or ground state is in some doubt; see the notes after the results.", "values": {"refractive_index_at_long_wavelengths": 1.58, "electronic_permittivity": 2.48, "refractive_index_at_589_nm": 1.59, "refractive_index_at_589_nm_by_polarisation": {"along a": 1.59, "along b": 1.58, "along c": 1.59}, "birefringence_at_long_wavelengths": 0.013, "birefringence_at_589_nm": 0.014, "abbe_number": 78, "onset_of_direct_absorption_at_1_per_μm_eV": 5.83, "onset_above_band_gap_eV": 2.31, "onset_of_direct_absorption_at_10_per_μm_eV": 8.95, "direct_absorption_at_589_nm_per_μm": 0, "efficiency_of_an_ideal_solar_cell_0.5_μm_thick_by_direct_absorption_percent": 0.2}, "structure": {"cell": {"a": 10.992, "b": 13.168, "c": 6.066}, "sites": [["Ba", "4c", 0, 0.1127, 0.25], ["Ba", "8g", 0.2135, 0.3877, 0.25], ["Nb", "4c", 0, 0.6804, 0.25], ["F", "8e", 0.1387, 0, 0], ["F", "8f", 0, 0.3953, 0.0387], ["F", "8g", 0.1618, 0.5979, 0.25], ["F", "16h", 0.1172, 0.234, 0.5397]], "relaxed_in": "r²SCAN", "starting_structure": "a guess, made by putting other elements into another crystal's structure, and relaxing or resizing it with learned potentials"}, "ground_state": {"method": "r²SCAN", "program": "dft", "energy_above_hull_meV_per_atom": 0, "magnetic_order": "ferromagnetic", "kind_of_order_is_decided_in_this_method": false}, "notes_on_the_results": {"notes": ["Every transition is moved up by 1.55 eV, which makes the least direct gap 3.54 eV, as in HSE06. That is also its band gap, to within 0.02 eV.", "The transition across r²SCAN's least direct gap, at the zone-boundary point k = (0, 1, 0), is forbidden or nearly so: its Kane energy 2|p|²/m is under 0.01 eV. No transition at that point up to 3.0 eV higher has a mean Kane energy of 1 eV.", "Direct absorption that is under 1 per μm, but can still matter in a thick piece, begins at the least direct gap of 3.54 eV.", "Some polarisation reaches 1 per μm at 3.59 eV, and each has done so by 6.52 eV. But they don't all reach it at once until 6.70 eV. By axis, it is first reached at 3.59 eV along a, 5.40 eV along b and 6.51 eV along c.", "Up to 11 eV, the mean ε₂, smoothed, has a peak of 2.6 at 10.2 eV.", "The remaining notes are on the crystal's structure and ground state.", "The magnetic order is undecided, since the lowest states are too close to rank with confidence.", "The gap depends on the order: in r²SCAN and on the same k-points, another state, with opposed spins and no net moment, has a gap that is 0.06 eV wider.", "Without a U, the gap in r²SCAN of a compound with moments on an open d shell can be several times too narrow."]}, "run_times": {"this_property": ["HSE06 single point with band energies (28 atoms, 16 k-points, bands at 1 k-point, spin-polarised): 72 s on 16 vCPUs (AMD EPYC).", "r²SCAN single point with independent-particle optics, 2 runs (28 atoms, 90 k-points, spin-polarised): 55 s (1 k-point for the optics, 82 empty bands) and 22 min (131 empty bands) on 16 vCPUs (AMD EPYC).", "Together these used 6.4 vCPU-hours."]}}